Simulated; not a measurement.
{"formula": "CaNiPN", "space_group": "P4/nmm", "property": "orbital make-up of the electronic states", "method": {"name": "r²SCAN, with Löwdin's projections of the states", "program": "our DFT code", "known_error": "In our tests on 61 crystals, our DFT code and VASP agreed within 0.05 eV on a centre and 1 point on a share nine times in ten, but another choice of orbitals often changes a share by 10 to 60% of itself, and typically moves a centre by 0.1 eV, or by 0.3 for an early metal's d and 0.7 for a metal's p."}, "notes": ["Our DFT code projects the states on free atoms' orbitals, made orthogonal by Löwdin's method, and our own script averages over energy, so counts and shares are approximate.", "A shell's centre is the mean energy of the middle 80% of its filled states, over all its element's atoms, and its marks are the means around their 10% and 90% points. Its count includes its share of the bonds, so a formally empty shell has one too.", "What a shell has below the lowest energy that is counted, as in the 2s bands of N, O and F, is left out, so its count can be short.", "Energies are from the Fermi level, and states are counted down to −12 eV. A shell may have gaps between its marks, so its centre is a mean and needn't be a level. Weight in a distant band can pull a mark far out, and the centre too.", "Densities of states are of both spins, and are converged to about 5%, except beside narrow peaks and in dips. Those at the Fermi level are averaged over about 0.1 eV, so beside a steep edge they take in its tail.", "The rest of the states lies in shells that aren't named, such as most elements' outer s, or in no orbital, as between the atoms. Most metals' empty p shells aren't projected on, so their neighbours' counts and shares take in part of that weight.", "The empty d shell of Ca is projected on for the shares, and not for the counts.", "The d shell of Ca is wide enough to take in part of the neighbours' states, so its weight at the Fermi level can be too high."], "structure": {"origin_choice": 2, "cell": {"a": 3.637, "c": 8.128}, "sites": [["Ca", "2c", 0.25, 0.25, 0.3498], ["Ni", "2a", 0.75, 0.25, 0], ["P", "2c", 0.25, 0.25, 0.8431], ["N", "2c", 0.25, 0.25, 0.6415]], "relaxed_in": "r²SCAN", "starting_structure": "a calculated one, made by putting other elements into a structure from the Materials Project or the Crystallography Open Database and relaxing it with the learned potential PET-OMat"}, "values": {"filled_shells": {"Ni 3d": {"electrons_per_atom": 8.9, "centre_eV": -2.86, "lower_mark_eV": -4.9, "upper_mark_eV": -1.3}, "P 3p": {"electrons_per_atom": 3.3, "centre_eV": -5.49, "lower_mark_eV": -8.5, "upper_mark_eV": -1.7}, "N 2p": {"electrons_per_atom": 4.5, "centre_eV": -3.91, "lower_mark_eV": -6.2, "upper_mark_eV": -1.8}}, "states_at_the_fermi_level_per_eV_per_atom": 0.37, "mean_states_per_eV_per_atom_in_ranges_from_the_fermi_level": {"−1.5 to 0 eV": 0.34, "−0.3 to 0 eV": 0.45, "0 to 0.3 eV": 0.32, "0 to 1.5 eV": 0.23}, "shares_at_the_fermi_level_percent": {"Ni 3d": 48, "P 3p": 21, "N 2p": 15, "Ca 3d": 7, "the rest": 10}, "states_at_the_fermi_level_per_eV_per_atom_of_its_element": {"Ca 3d": 0.1, "Ni 3d": 0.72, "P 3p": 0.32, "N 2p": 0.22}}, "ground_state": {"method": "r²SCAN", "program": "our DFT code", "energy_above_hull_meV_per_atom": 0, "magnetic_order": "none"}, "notes_on_the_results": {"notes": ["Within 1.5 eV of the Fermi level the density of states, per eV and atom and averaged over about 0.1 eV, is highest (0.48) at −1.30 eV. It stays above half of that from −1.43 to +0.47 eV. Within 1.5 eV of the Fermi level it is lowest (0.12) at the lower end of that range."]}, "run_times": {"this_property": ["Our DFT code, r²SCAN single point with density of states, 2 runs (8 atoms, 500 k-points, 2,592-point k-mesh for the density of states): 36 to 43 s each on 4 vCPUs (AMD EPYC).", "Of these, the runs added for the analysis of the shells (methods run: r²SCAN) used 2.9 vCPU-minutes.", "Of these, the runs added for the analysis of the Fermi level (methods run: r²SCAN) used 2.4 vCPU-minutes.", "A calculation may also rest on runs that weren't added for it."]}}